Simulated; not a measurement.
{"formula": "B2TeO5", "space_group": "C2/c", "property": "effective masses", "method": {"name": "r²SCAN+rVV10 without spin–orbit coupling or phonons, as the bare bands' conductivity masses, averaged over each edge's carriers at 300 K", "program": "The DFT code and BoltzTraP2 26.3.1"}, "notes": ["The layers lie in the bc plane.", "A carrier's mass is the harmonic mean over directions.", "The distance to the next band is the least at one k-point, among the states within 0.1 eV of the edge.", "Spin–orbit coupling on its heavy atoms can change the masses markedly.", "Coordinates of k are in the reciprocal axes of the conventional cell.", "The remaining notes are on the crystal's structure and ground state.", "The gap in r²SCAN+rVV10 is typically 20 to 30% too narrow, by our tests."], "caution": "Some of these results are doubtful; see the notes after them.", "structure": {"cell": {"a": 9.459, "b": 10.021, "c": 9.018, "beta": 102.92}, "sites": [["B", "8f", 0.1142, 0.2142, 0.1539], ["B", "8f", 0.17, 0.4152, 0.0294], ["Te", "8f", 0.1856, 0.0879, 0.6384], ["O", "8f", 0.0771, 0.0857, 0.115], ["O", "8f", 0.0911, 0.3027, 0.0299], ["O", "8f", 0.1502, 0.4887, 0.8969], ["O", "8f", 0.1735, 0.2564, 0.2972], ["O", "8f", 0.2235, 0.0407, 0.8509]], "relaxed_in": "r²SCAN+rVV10", "starting_structure": "a calculated one from the Alexandria database"}, "values": {"electron_mass_mₑ": 3.0, "electron_masses_by_direction_mₑ": {"at 12° from [10−1]": 2.5, "along b": 3.3, "at 10° from [101]": 3.5}, "electron_mass_within_layers_mₑ": 2.9, "electron_density_of_states_mass_mₑ": 3.9, "effective_density_of_conduction_states_at_300_K_per_cm3": 1.9e+20, "conduction_bottom_at": "near k = (0.76, 0.01, −0.64)", "distance_to_the_next_conduction_band_eV": 0.0, "hole_mass_mₑ": 8.8, "hole_masses_by_direction_mₑ": {"at 14° from [101]": 5.9, "along b": 11, "at 16° from [10−1]": 13}, "hole_mass_within_layers_mₑ": 11, "hole_density_of_states_mass_mₑ": 9.4, "effective_density_of_valence_states_at_300_K_per_cm3": 7.3e+20, "valence_top_at": "near k = (0.76, 0.01, −0.64)", "distance_to_the_next_valence_band_eV": 0.0}, "ground_state": {"method": "r²SCAN+rVV10", "program": "dft", "energy_above_hull_meV_per_atom": 90, "magnetic_order": "none"}, "notes_on_the_results": {"notes": ["HSE06 puts the conduction bottom near k = (0.85, 0.01, −0.65), so the electrons' masses may differ from these.", "HSE06 puts the valence top at Γ, so the holes' masses may differ from these."], "on_the_method": {"known_error": "We have no test on bands as narrow as its electrons' and holes', whose masses depend strongly on the functional, and whose real carriers often hop as small polarons."}}, "run_times": {"this_property": ["r²SCAN+rVV10 single point with band energies, 7 runs (32 atoms, 24 k-points): from 7 s (bands at 2 k-points) to 40 s (bands at 264 k-points) on 16 vCPUs (AMD EPYC), summing to 2.8 min.", "BoltzTraP2, band interpolation and Boltzmann transport (32 atoms, 7 bands, 481 irreducible k-points): 18 s on 4 vCPUs (AMD EPYC).", "Together these used 46 vCPU-minutes."]}}